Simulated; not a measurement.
{"formula": "Co5B16", "space_group": "Pmma", "property": "vacancy", "of": {"defect": "B vacancy", "site": ["B", "2e", 0.25, 0, 0.2142], "charge": 0}, "method": {"name": "r²SCAN supercell, relaxed in a fixed cell", "program": "dft", "known_error": "In 25 pure metals the vacancy's energy was 0.3 eV from the measured one on average and up to 1.1 eV off; no alloy or metallic compound was checked, and of magnetic compounds only two oxides, whose O vacancies were 0.3 and 0.9 eV too high."}, "notes": ["It is in a supercell of 252 atoms that repeats every 10.3 Å.", "An element's sites are numbered in the order in which the structure lists them.", "The remaining notes are on the crystal's structure and ground state.", "r²SCAN puts the magnetic metals Cr, Fe and Co too low in energy beside many of their compounds, so one that has been made can seem unstable, most of all where that element is among its competing phases."], "caution": "Some of these results are doubtful; see the notes after them.", "structure": {"cell": {"a": 18.946, "b": 2.92, "c": 5.426}, "sites": [["Co", "2a", 0, 0, 0], ["Co", "4i", 0.1539, 0, 0.4285], ["Co", "4j", 0.1834, 0.5, 0.0488], ["B", "2e", 0.25, 0, 0.2142], ["B", "2f", 0.25, 0.5, 0.3905], ["B", "4i", 0.0686, 0, 0.6945], ["B", "4i", 0.105, 0, 0.0168], ["B", "4i", 0.1619, 0, 0.7889], ["B", "4j", 0.009, 0.5, 0.7073], ["B", "4j", 0.0713, 0.5, 0.4933], ["B", "4j", 0.077, 0.5, 0.1778], ["B", "4j", 0.2026, 0.5, 0.668]], "relaxed_in": "r²SCAN", "starting_structure": "a calculated one from the Materials Project"}, "values": {"formation_energy_with_its_atom_put_in_its_element_eV": 0.86, "the_same_with_no_atom_moved_eV": 1.07, "element_as": "α-rhombohedral B (space group R-3m)", "change_of_net_moment_muB": 0.0}, "ground_state": {"method": "r²SCAN", "program": "dft", "energy_above_hull_meV_per_atom": 30, "magnetic_order": "none"}, "notes_on_the_results": {"notes": ["Of the sites that DFT relaxed, the cheapest is B1.", "Relaxing moves the nearest atoms: 2 B by 0.19 Å inwards on average. The only distance that shortens by 0.4 Å or more, to under 3.6 Å, is B–B, from 2.92 to 2.51 Å.", "A learned potential (PET-OMat) gave DFT its first guesses, and found no other low minimum by pushing the atoms around this vacancy. Also relaxed: B2, 0.53 eV higher (its largest move is B's 0.18 Å); B6, 0.59 eV higher (its largest move is B's 0.19 Å); B7, 0.65 eV higher (its largest move is B's 0.32 Å); B8, 0.84 eV higher; B4, 1.07 eV higher. That comparison is only on the relaxation's coarser k-points. Further sites were relaxed only with that potential, which puts B5, B9 and B3 higher, though it can misrank them.", "The crystal lies above a mixture that has elemental B, so B's chemical potential in it may be above the element's, which would raise the energy by as much."]}, "run_times": {"this_property": ["Choice of a supercell: 1 s on 16 vCPUs (AMD EPYC).", "The learned potential PET-OMat, relaxations of a supercell with a vacancy (251 atoms, 9 defect positions): 2.5 min on 16 vCPUs (Intel Xeon).", "r²SCAN relaxation in a fixed cell, 8 runs (16 k-points): from 4.0 min (251 atoms, 5 steps) to 7.5 min (251 atoms, 6 steps) on 16 vCPUs (AMD EPYC), summing to 40 min.", "r²SCAN single point, 23 runs: from 11 s (42 atoms, 96 k-points) to 13 min (251 atoms, 108 k-points) on 16 vCPUs (AMD EPYC), summing to 2.3 h.", "Together these used 48 vCPU-hours.", "Its runs, timed or not, include those on the perfect crystal, but not any shared ones behind its element's energy."]}}